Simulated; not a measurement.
{"series": "Wet etching of Si(OH)₃–CH₂SiH₃, with 1 further water molecule", "what_changes": "the etchant", "about": "These values are gathered from the members' own records, and the series may have further members that aren't given here. A pair of members is compared in the methods that have both. The methods disagree on it if two put it in opposite orders, each by more than any stated margin, and it's otherwise too close to tell if one is within that margin. Signs are counted likewise. A percentage is null where the mean size is within the margin. Agreement between methods doesn't show that they're right.", "quantities": [{"quantity": "the free-energy barrier at 25 °C, in kJ/mol, as the largest rise from the separate reactants, their complex or an intermediate", "methods_and_checks": ["Each cluster is a free molecule, whose name gives the bond that breaks after a dash, or as atoms 1 and 2 of its SMILES, and one step's rate isn't a film's etch rate. The functionals' values are def2-TZVPD single points by PySCF 2.15.1, in SMD water unless another continuum is named, on B3LYP-D4's structures, which a learned potential proposed, and with B3LYP-D4's vibrations. Any CCSD(T) is Psi4 1.11's DLPNO, with MP2's correction to the basis limit and ωB97M-V's solvation. The separate reactants are the cluster alone, and the etchant with its waters, each at 1 mol/L but for water, which is pure. Every method's barrier is along the path whose top is the lowest found by ωB97M-V, though it may start from a minimum beside that path, and every method's highest free energy is on that same path, which needn't be the lowest by the other methods. These calculations missed their check against measurements. ωB97M-V's barriers are 13 kJ/mol (17%) off on average for molecules in water, and order 49 of 53 clearly different pairs rightly, but its differences are about as far off as the measured ones are large. Against films' etch rates it's 27 kJ/mol (30%) off for Si, Ge and their compounds, and 44 (54%) too low for metals' oxides. It orders only 24 of 35 clear pairs of films rightly, and wrongly makes nitride faster than silica in dilute HF, and Ge slower than Si in H₂O₂.", {"for": ["OH⁻", "H₃O⁺ (hydrolysis)", "F⁻", "HF₂⁻"], "about": "The continuum alone hydrates a small ion too weakly, so with few waters the separate reactants lie too high, by tens of kJ/mol where there are none, and the levels above them are too low. The barrier can still be much higher, with so little water to carry a proton or hydrate the group that leaves."}, {"for": ["OH⁻", "H₃O⁺ (hydrolysis)"], "about": "Water's own path also runs in such a bath, so a barrier above water's doesn't mean that this etchant slows the step."}], "agreement": {"margin": 4.0, "all methods": {"on_each_pair's_order": {"agree": 14, "disagree": 0, "too_close_to_tell": 1}}, "PBE0-D3(BJ) against ωB97M-V": {"on_each_pair's_order": {"agree": 15, "disagree": 0}, "mean_difference": -1.98, "mean_absolute_difference_as_percent_of_the_mean_size": 4.3}, "r²SCAN-D4 against ωB97M-V": {"on_each_pair's_order": {"agree": 15, "disagree": 0}, "mean_difference": -9.83, "mean_absolute_difference_as_percent_of_the_mean_size": 7.6}, "LC-ωPBE-D3(BJ) against ωB97M-V": {"on_each_pair's_order": {"agree": 14, "disagree": 0, "too_close_to_tell": 1}, "mean_difference": 8.12, "mean_absolute_difference_as_percent_of_the_mean_size": 5.9}, "CCSD(T) against ωB97M-V": {"on_each_pair's_order": {"agree": 15, "disagree": 0}, "mean_difference": 3.93, "mean_absolute_difference_as_percent_of_the_mean_size": 3.8}, "ωB97M-V in C-PCM against ωB97M-V": {"on_each_pair's_order": {"agree": 15, "disagree": 0}, "mean_difference": -1.9, "mean_absolute_difference_as_percent_of_the_mean_size": 3.0}}}, {"quantity": "the path's highest free energy above the separate reactants at 25 °C, in kJ/mol", "methods_and_checks": ["Each cluster is a free molecule, whose name gives the bond that breaks after a dash, or as atoms 1 and 2 of its SMILES, and one step's rate isn't a film's etch rate. The functionals' values are def2-TZVPD single points by PySCF 2.15.1, in SMD water unless another continuum is named, on B3LYP-D4's structures, which a learned potential proposed, and with B3LYP-D4's vibrations. Any CCSD(T) is Psi4 1.11's DLPNO, with MP2's correction to the basis limit and ωB97M-V's solvation. The separate reactants are the cluster alone, and the etchant with its waters, each at 1 mol/L but for water, which is pure. Every method's barrier is along the path whose top is the lowest found by ωB97M-V, though it may start from a minimum beside that path, and every method's highest free energy is on that same path, which needn't be the lowest by the other methods. These calculations missed their check against measurements. ωB97M-V's barriers are 13 kJ/mol (17%) off on average for molecules in water, and order 49 of 53 clearly different pairs rightly, but its differences are about as far off as the measured ones are large. Against films' etch rates it's 27 kJ/mol (30%) off for Si, Ge and their compounds, and 44 (54%) too low for metals' oxides. It orders only 24 of 35 clear pairs of films rightly, and wrongly makes nitride faster than silica in dilute HF, and Ge slower than Si in H₂O₂.", {"for": ["OH⁻", "H₃O⁺ (hydrolysis)", "F⁻", "HF₂⁻"], "about": "The continuum alone hydrates a small ion too weakly, so with few waters the separate reactants lie too high, by tens of kJ/mol where there are none, and the levels above them are too low. The barrier can still be much higher, with so little water to carry a proton or hydrate the group that leaves."}, {"for": ["OH⁻", "H₃O⁺ (hydrolysis)"], "about": "Water's own path also runs in such a bath, so a barrier above water's doesn't mean that this etchant slows the step."}], "agreement": {"margin": 4.0, "all methods": {"on_each_pair's_order": {"agree": 14, "disagree": 0, "too_close_to_tell": 1}}, "PBE0-D3(BJ) against ωB97M-V": {"on_each_pair's_order": {"agree": 15, "disagree": 0}, "mean_difference": -3.1, "mean_absolute_difference_as_percent_of_the_mean_size": 3.6}, "r²SCAN-D4 against ωB97M-V": {"on_each_pair's_order": {"agree": 15, "disagree": 0}, "mean_difference": -12.5, "mean_absolute_difference_as_percent_of_the_mean_size": 9.3}, "LC-ωPBE-D3(BJ) against ωB97M-V": {"on_each_pair's_order": {"agree": 14, "disagree": 0, "too_close_to_tell": 1}, "mean_difference": 9.42, "mean_absolute_difference_as_percent_of_the_mean_size": 7.1}, "CCSD(T) against ωB97M-V": {"on_each_pair's_order": {"agree": 15, "disagree": 0}, "mean_difference": 3.72, "mean_absolute_difference_as_percent_of_the_mean_size": 3.8}, "ωB97M-V in C-PCM against ωB97M-V": {"on_each_pair's_order": {"agree": 15, "disagree": 0}, "mean_difference": -4.22, "mean_absolute_difference_as_percent_of_the_mean_size": 4.6}}}, {"quantity": "the free energy of the whole reaction with the neutral reagent, between separate molecules with no explicit water at 25 °C, in kJ/mol", "methods_and_checks": ["Each cluster is a free molecule, whose name gives the bond that breaks after a dash, or as atoms 1 and 2 of its SMILES, and one step's rate isn't a film's etch rate. The functionals' values are def2-TZVPD single points by PySCF 2.15.1, in SMD water unless another continuum is named, on B3LYP-D4's structures, which a learned potential proposed, and with B3LYP-D4's vibrations. Any CCSD(T) is Psi4 1.11's DLPNO, with MP2's correction to the basis limit and ωB97M-V's solvation. The separate reactants are the cluster alone, and the etchant with its waters, each at 1 mol/L but for water, which is pure.", "Against eight measured equilibria, ωB97M-V's net reactions are 28 kJ/mol (109%) too favourable for the four in which HF replaces a borate's OH, and 6 (47%) off on average for the rest.", {"for": ["HF"], "about": "Against the NBS tables (Wagman et al., J. Phys. Chem. Ref. Data 11, Suppl. 2, 1982), ωB97M-V in SMD hydrates a lone HF 14 kJ/mol (43%) too weakly, and a water 4 kJ/mol (16%) too strongly, which by itself makes the side with HF too high."}], "agreement": {"margin": 4.0, "all methods": {"on_each_pair's_order": {"agree": 1, "disagree": 0}}, "PBE0-D3(BJ) against ωB97M-V": {"on_each_pair's_order": {"agree": 1, "disagree": 0}, "mean_difference": 6.2, "mean_absolute_difference_as_percent_of_the_mean_size": 5.5}, "r²SCAN-D4 against ωB97M-V": {"on_each_pair's_order": {"agree": 1, "disagree": 0}, "mean_difference": -5.7, "mean_absolute_difference_as_percent_of_the_mean_size": 5.1}, "LC-ωPBE-D3(BJ) against ωB97M-V": {"on_each_pair's_order": {"agree": 1, "disagree": 0}, "mean_difference": 6.8, "mean_absolute_difference_as_percent_of_the_mean_size": 6.0}, "CCSD(T) against ωB97M-V": {"on_each_pair's_order": {"agree": 1, "disagree": 0}, "mean_difference": -0.85, "mean_absolute_difference_as_percent_of_the_mean_size": 0.8}, "ωB97M-V in C-PCM against ωB97M-V": {"on_each_pair's_order": {"agree": 1, "disagree": 0}, "mean_difference": -4.8, "mean_absolute_difference_as_percent_of_the_mean_size": 4.3}}}]}